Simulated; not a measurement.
{"formula": "La2Cu7In3", "space_group": "P2/m", "property": "optical response and colour of a metal", "method": {"name": "r²SCAN", "program": "dft", "known_error": "In our tests on 21 metals, its reflectance near 633 nm missed the measured one by 4 percentage points in the median, but by 19 to 28 in copper, TiN and AuAl₂, and in an earlier test by 38 in VN."}, "notes": ["The spectrum is that of independent particles, without local fields or spin–orbit coupling. The free electrons' damping isn't calculated, but taken as 0.1 eV. The transitions between bands are smeared by 0.1 eV, and their lifetimes, which would smooth peaks and dips, are left out.", "A reflectance is a flat surface's at normal incidence, and the colour is that of its mirror reflection in daylight. They and ε are means over polarisations. The film is free-standing and has that mean ε, and the sunlight is AM1.5G. The sphere is far smaller than the wavelength, and a value for a range is a mean over photon energy.", "r²SCAN puts the filled d bands of Cu too high, so any transitions from them begin too low, in a true metal by some tenths of an eV. r²SCAN misplaces the f levels of La, so the transitions from or to them are unreliable.", "The lowest plasmon is taken as the first energy at which ε₁ rises through zero with an ε₂ under 2, or under 5 if that zero is sharp. The strongest peak of energy loss can lie far higher. Over 8 eV ε₁ often grazes zero, so the plasmon can be many eV wide, and another zero could have counted. Its energy hasn't been tested against measurement."], "values": {"unscreened_plasma_energy_of_free_electrons_eV": 4.44, "least_unscreened_plasma_energy_over_polarisations_eV": 3.88, "polarisation_of_plasmon_and_onset": "in the direction in which the crystal conducts best", "lowest_plasmon_eV": 12.17, "interband_onset_eV": null, "reflectance_percent": {"450 nm": 51, "550 nm": 55, "633 nm": 57, "650 nm": 58}, "permittivity_at_633_nm": {"ε1": -5.4, "ε2": 14}, "interband_ε2": {"0.5 eV": 84, "0.75 eV": 52, "1 eV": 36, "1.25 eV": 26, "1.5 eV": 18, "2 eV": 14, "3 eV": 8.7, "5 eV": 8.3}, "plasmonic_quality_−ε1/ε2_at_633_nm": 0.37, "colour_CIELAB": {"L*": 79, "a*": 0, "b*": 5, "C*": 5}, "sunlight_absorbed_by_an_opaque_piece_percent": 36, "daylight_through_a_10_nm_film_percent": 31, "width_of_hyperbolic_range_eV": 0.0, "absorption_of_a_small_sphere_in_water_um2_per_um3": {"400 to 700 nm": 23, "700 to 1350 nm": 5.3}, "mean_interband_ε2_from_800_to_2500_nm": 40}, "structure": {"cell": {"a": 5.32, "b": 4.297, "c": 9.629, "beta": 92.13}, "sites": [["La", "2m", 0.2641, 0, 0.2453], ["Cu", "1b", 0, 0.5, 0], ["Cu", "1e", 0.5, 0.5, 0], ["Cu", "1f", 0, 0.5, 0.5], ["Cu", "2m", 0.2106, 0, 0.5731], ["Cu", "2m", 0.2477, 0, 0.9389], ["In", "1h", 0.5, 0.5, 0.5], ["In", "2n", 0.2259, 0.5, 0.7609]], "relaxed_in": "r²SCAN", "starting_structure": "a guess, made by putting other elements into another crystal's structure, and relaxing or resizing it with learned potentials"}, "ground_state": {"method": "r²SCAN", "program": "dft", "energy_above_hull_meV_per_atom": 44, "magnetic_order": "none"}, "notes_on_the_results": {"notes": ["The free electrons' plasma energy is 4.44 eV (4.9 along b, 4.5 at 8° from c and 3.9 nearly perpendicular to the bc plane). The plasmon is given for light polarised in the direction in which the crystal conducts best. That polarisation's ε₁ first rises through zero at 3.10 eV, but with an ε₂ of 6.9 that is too damped to count as a plasmon. The lowest zero that is sharp, or has little loss, is the plasmon at 12.17 eV.", "For light polarised in the direction in which the crystal conducts best, the ε₂ of the transitions between bands is already over 1 at 0.3 eV, the lowest energy that is looked at, so no onset is given. A clear window, in which it stays under 1 just above the plasmon, is looked for only where the plasmon lies under 5 eV.", "At 633 nm, depending on the polarisation, the reflectance runs from 54 to 60%, a contrast of 5 points by the unrounded values.", "The absorption of a small sphere of it in water has no strong, clear peak between 0.5 and 5 eV, but rises to 65 μm² per μm³ by 5 eV. The sphere's plasmon needs ε₁ near −3.5 and a small ε₂.", "From 3.10 eV to 4.49 eV, ε₁ is negative for one polarisation and positive for another. But to count as hyperbolic it has to be larger in size than ε₂ in both, and no such range is 0.05 eV wide. Within that stretch it comes nearest at 4.24 eV, where ε is −2.3 + 9.2i at 31° from c and 2.4 + 9.6i along b."]}, "run_times": {"this_property": ["r²SCAN single point with independent-particle optics (12 atoms, 288 k-points, 144-point k-mesh for the optics, 188 bands, k·p interpolation between the k-points): 95 s on 16 vCPUs (Intel Xeon)."]}}